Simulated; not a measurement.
{"formula": "Ag4Hg3Sn2Se9", "space_group": "P1", "property": "Seebeck coefficient against doping and temperature", "of": {"carriers": "holes"}, "method": {"name": "Boltzmann equation at a constant relaxation time, on r²SCAN's bands with spin–orbit coupling and without rVV10", "program": "The DFT code and BoltzTraP2 26.3.1", "known_error": "In our tests on 18 doped crystals with gaps under 1 eV in r²SCAN, it missed 76 measured coefficients by 24 μV/K in the median, and nine in ten by under 100. Our checks add no k-points between the lines that a note describes, so a value can occasionally be off by several times what they show, above all where many bands cross near an edge, as in a supercell."}, "notes": ["The undoped values hang on the gap, and the coefficient above all on the assumption that electrons and holes have the same relaxation time. At 300 K they hold only for a perfect crystal, since a real one's defects can outnumber so few carriers.", "Each mass is that of one parabolic band with as many holes and the same conductivity or Seebeck coefficient. Those are of the holes alone, and count the undoped crystal's own among them.", "The values without an axis are for grains of all orientations side by side. In so low a symmetry the axes are the conductivity's principal ones, which are found anew at each doping and temperature.", "While one sign of carrier conducts, the coefficient depends on how the relaxation time changes with energy, and not on its length. The second set of values has scattering in proportion to the density of states, which in doped crystals missed measurements by more, nearly always falling short, and sometimes had the wrong sign.", "Doping only moves the Fermi level in the static crystal's bands, which is crude at 10²¹ per cm³. Phonon drag and polarons are left out, and whether the crystal can be so doped or so heated isn't calculated.", "The remaining notes are on the crystal's structure and ground state.", "r²SCAN+rVV10 puts Cu's and Ag's filled d levels too high, so such a compound's gap is typically 0.6 to 1.1 eV too narrow, and can close."], "caution": "Some of these results are doubtful; see the notes after them.", "values": {"net_doping_per_cm3": [1e+18, 1e+19, 1e+20, 1e+21], "seebeck_coefficient_microvolt_per_K": {"300 K": [512, 319, 156, 71], "600 K": [357, 453, 269, 121], "900 K": [-233, 198, 326, 154]}, "seebeck_coefficient_with_scattering_by_density_of_states_microvolt_per_K": {"300 K": [413, 220, 62, 12], "600 K": [-451, 255, 158, 43], "900 K": [-289, -355, 95, 78]}, "seebeck_coefficient_by_axis_microvolt_per_K": {"best conducting": {"300 K": [504, 310, 146, 69], "600 K": [470, 443, 258, 114], "900 K": [-147, 311, 319, 148]}, "second": {"300 K": [517, 323, 154, 92], "600 K": [172, 470, 317, 147], "900 K": [-284, 81, 355, 171]}, "third": {"300 K": [561, 370, 217, 52], "600 K": [220, 474, 260, 106], "900 K": [-286, 51, 312, 152]}}, "conductivity_over_relaxation_time_1e18_per_ohm_m_s": {"300 K": [0.029, 0.28, 2.3, 12], "600 K": [0.023, 0.17, 1.6, 11], "900 K": [0.26, 0.19, 1.2, 9.8]}, "conductivity_over_relaxation_time_by_axis_1e18_per_ohm_m_s": {"best conducting": {"300 K": [0.063, 0.61, 4.7, 23], "600 K": [0.04, 0.34, 3.1, 21], "900 K": [0.3, 0.31, 2.3, 18]}, "second": {"300 K": [0.015, 0.15, 1.2, 8.4], "600 K": [0.015, 0.089, 0.85, 8.1], "900 K": [0.28, 0.15, 0.79, 7.3]}, "third": {"300 K": [0.0088, 0.087, 0.83, 5.6], "600 K": [0.013, 0.083, 0.78, 4.9], "900 K": [0.21, 0.12, 0.57, 4.3]}}, "undoped_seebeck_coefficient_microvolt_per_K": {"300 K": -631, "600 K": -361, "900 K": -257}, "undoped_seebeck_coefficient_with_scattering_by_density_of_states_microvolt_per_K": {"300 K": -866, "600 K": -424, "900 K": -272}, "undoped_seebeck_coefficient_by_axis_microvolt_per_K": {"best conducting": {"300 K": -401, "600 K": -267, "900 K": -214}, "second": {"300 K": -825, "600 K": -424, "900 K": -274}, "third": {"300 K": -743, "600 K": -410, "900 K": -294}}, "undoped_conductivity_over_relaxation_time_1e18_per_ohm_m_s": {"300 K": 6.8e-05, "600 K": 0.032, "900 K": 0.31}, "undoped_conductivity_over_relaxation_time_by_axis_1e18_per_ohm_m_s": {"best conducting": {"300 K": 8.3e-05, "600 K": 0.036, "900 K": 0.34}, "second": {"300 K": 6.9e-05, "600 K": 0.034, "900 K": 0.34}, "third": {"300 K": 5.1e-05, "600 K": 0.025, "900 K": 0.26}}, "undoped_carriers_of_each_sign_per_cm3": {"300 K": 330000000000000.0, "600 K": 1.9e+17, "900 K": 2.2e+18}, "fermi_level_below_the_valence_band_top_eV": {"300 K": [-0.09, -0.03, 0.05, 0.17], "600 K": [-0.26, -0.14, -0.01, 0.15], "900 K": [-0.38, -0.28, -0.1, 0.11]}, "conductivity_mass_in_electron_masses": {"300 K": [0.97, 1.0, 1.2, 2.3], "600 K": [1.7, 1.7, 1.8, 2.5], "900 K": [2.3, 2.3, 2.3, 2.9]}, "seebeck_mass_in_electron_masses": {"300 K": [1.2, 1.2, 1.4, 2.5], "600 K": [1.7, 1.7, 1.8, 2.3], "900 K": [2.0, 2.0, 2.0, 2.1]}, "highest_power_factor_over_relaxation_time_1e10_W_per_m_K2_s": {"300 K": 6.4, "600 K": 17, "900 K": 23}, "doping_at_that_power_factor_per_cm3": {"300 K": 8e+20, "600 K": 7e+20, "900 K": 8e+20}, "seebeck_coefficient_at_that_power_factor_microvolt_per_K": {"300 K": 79, "600 K": 142, "900 K": 168}, "with_a_coefficient_of_at_least_100_microvolt_per_K": {"highest_power_factor_over_relaxation_time_1e10_W_per_m_K2_s": {"300 K": 6.0}, "doping_at_that_power_factor_per_cm3": {"300 K": 4e+20}, "seebeck_coefficient_at_that_power_factor_microvolt_per_K": {"300 K": 101}}, "gap_of_these_bands_eV": 0.51}, "structure": {"cell": {"a": 7.378, "b": 7.234, "c": 10.409, "alpha": 93.43, "beta": 89.21, "gamma": 119.06}, "sites": [["Ag", "1a", 0, 0, 0], ["Ag", "1a", 0.0659, 0.6698, 0.2767], ["Ag", "1a", 0.0318, 0.348, 0.6717], ["Ag", "1a", 0.3008, 0.6136, -0.1065], ["Hg", "1a", 0.3139, 0.4265, 0.3386], ["Hg", "1a", 0.8131, 0.8084, 0.5416], ["Hg", "1a", 0.6887, 0.0466, 0.2542], ["Sn", "1a", 0.3714, 1.0151, 0.6146], ["Sn", "1a", 0.6569, 0.3387, -0.0367], ["Se", "1a", -0.0422, 0.3379, 0.4113], ["Se", "1a", 0.0542, 0.0065, 0.729], ["Se", "1a", 0.4078, 0.6944, 0.658], ["Se", "1a", 0.3436, 1.0438, 0.3731], ["Se", "1a", 0.3401, 0.3562, 0.0456], ["Se", "1a", 0.6812, 0.366, 0.7123], ["Se", "1a", 0.6359, -0.0166, 0.0061], ["Se", "1a", 0.6955, 0.6849, 0.3146], ["Se", "1a", 1.0104, 0.649, 0.0267]], "relaxed_in": "r²SCAN+rVV10", "starting_structure": "a calculated one from the Materials Project"}, "ground_state": {"method": "r²SCAN+rVV10", "program": "dft", "energy_above_hull_meV_per_atom": 28, "magnetic_order": "none"}, "notes_on_the_results": {"notes": ["The undoped crystal's own electrons and holes change the coefficient by 10 μV/K or more up to 10¹⁸ per cm³ at 600 K and up to 10¹⁹ at 900 K, and the second set's often at heavier doping and lower temperature too. Those values, of which some even have their sign reversed, hang on the gap, and on giving electrons and holes the same relaxation time. r²SCAN usually makes a gap too narrow. HSE06 gives these bands a gap of 0.95 eV.", "The bands have a gap of 0.51 eV, against a gap of 0.54 eV without spin–orbit coupling.", "Within 0.3 eV of their top, the valence bands have maxima at Γ (one valley), at Γ (one valley, 0.12 eV lower), at a point near k = (0.07, 0.02, −0.19) (2 valleys, in one spin–orbit branch, 0.24 eV lower) and at Γ (one valley, in one spin–orbit branch, 0.26 eV lower). Here k is in the reciprocal axes of the conventional cell. Valleys with a barrier of under 15 meV between them count as one. Where the coupling parts the spins, a valley that is named for a point may lie beside it. Where two bands cross, the interpolation can make the crossing look like a valley.", "The sums count the calculated bands' states within 1.2 eV of the band edges, with BoltzTraP2's limit on the Fermi function's argument (fd._FD_XMAX) set to 60. For the second set, our script finds the mean squared velocity at each energy in bins of 0.005 meV, on up to eight randomly shifted k-meshes.", "BoltzTraP2 interpolated the bands from 908 k-points that symmetry leaves distinct, and misses further points near the edges by about 1 meV. The crystal's lattice planes lie up to 10.4 Å apart, so each k-point near a band edge was put on a line of 12 across the zone, at right angles to those planes. As a check, the sums were repeated with lines of half as many, and with a Fourier series that is smoother from one line to the next, each time with other random shifts. That changes the given tables of Seebeck coefficients and conductivities by 5% or less, with a coefficient's size taken as at least 86 μV/K and at most 500.", "The highest power factor is sought among the dopings of 10¹⁷ to 10²¹ per cm³ that give the coefficient the carriers' own sign, and leave the Fermi level within 0.5 eV of the gap. At 300 K its coefficient is under 100 μV/K in size, so the carriers' own conduction of heat would leave a poor thermoelectric.", "The remaining notes are on the crystal's structure and ground state.", "The crystal's relaxation moved far from the starting structure."]}, "run_times": {"this_property": ["r²SCAN single point (18 atoms, 24 k-points): 62 s on 4 vCPUs (Intel Xeon Platinum 8488C).", "r²SCAN single point (18 atoms, 90 k-points): 22 s on 16 vCPUs (AMD EPYC).", "r²SCAN single point with band energies, 2 runs (18 atoms, 60 k-points): 55 s (bands at 15 k-points) and 11 min (bands at 178 k-points) on 4 vCPUs (AMD EPYC).", "r²SCAN single point with band energies (18 atoms, 60 k-points, bands at 7 k-points): 29 s on 16 vCPUs (AMD EPYC).", "r²SCAN+SOC single point with band energies, 4 runs (18 atoms, 48 k-points): from 78 s (bands at 46 k-points) to 5.3 min (bands at 100 k-points) on 16 vCPUs, summing to 12 min.", "r²SCAN+SOC single point with band energies, 5 runs (18 atoms, 48 k-points, bands at 129 k-points): 4.2 to 11 min each on 16 vCPUs (Intel Xeon), summing to 36 min.", "BoltzTraP2, band interpolation and Boltzmann transport, 3 runs (18 atoms, 20 bands): from 43 s (908 irreducible k-points) to 76 s (581 irreducible k-points) on 4 vCPUs (AMD EPYC), summing to 3.1 min.", "BoltzTraP2, band interpolation and search for valleys (18 atoms, 20 bands, 269 irreducible k-points): 15 s on 4 vCPUs (Intel Xeon).", "Together these used 14 vCPU-hours."]}}